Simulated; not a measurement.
{"step": "CHC* → C2* + H*", "face": "C49-TiSi₂(021)", "about": "Part of a network of reactions for the thermal atomic layer deposition of TiSi2 on itself. The slab was cut from the crystal at rev-vdW-DF2's lattice (a = 3.537, b = 13.585, c = 3.572 Å), and is 8.6 Å thick, with its lowest 56% of atoms held and Si outermost. In rev-vdW-DF2 it had the lowest surface energy, by only 0.1%, of 34 endings of 9 low-index faces that aren't polar, each in its smallest cell, at chemical potentials midway between those of the film's equilibria with its two neighbouring solids. In rev-vdW-DF2's tests of this slab with Cl, CO and an adatom, a finer k-mesh than the energies' moved an energy of adsorption by up to 0.010 eV (0.7%), a wider cell (where the site was the same) by 0.01 eV (0.8%), and more held layers by 0.04 eV (3.3%), where the percentages are of those energies' mean size. By rev-vdW-DF2's static energies this ending would take up more Si even at the film's Si-poor limit, so a lone fragment here binds to a face that would probably be partly covered. The solid TiSi2 of a cycle's reactions is the usual form, against which this one's static energy is -0.015 eV an atom in rev-vdW-DF2. The film is taken to be this form of the crystal, though it may grow in another, or be amorphous.", "method": "Plane-wave PAW DFT in our DFT code. rev-vdW-DF2 made the structures and vibrations, from starts that learned potentials proposed, and r²SCAN+rVV10, optB88-vdW and RPBE are single points on those structures. optB88-vdW is close kin to rev-vdW-DF2, so their agreement shows little, and RPBE has no dispersion, so it binds large fragments too weakly. A star marks what is adsorbed. Each fragment is alone in its cell on a clean face, where a film that grows is crowded and rough. Energies are electronic, with no zero-point energy unless they say so. The slab is Ti30Si60, with its lowest 50 atoms held, in a cell of 1.36 nm² by 22.5 Å, with a dipole correction. Its k-mesh is 2×2 shifted for structures and 3×3 for energies, which are extrapolated from a Gaussian smearing of 0.2 eV. Each energy had a search for lower electronic states. rev-vdW-DF2's also tested for a magnet, and the other methods have spin only where it found one. Wavenumbers are with the slab held still, so by the reduced mass the stretch of a bond to one of its atoms is too low, by up to about half where that atom is much the lighter. Reactants and products are each at their lowest found, and apart, from runs that aren't among those timed here. Atoms count as bonded within 1.22 times the sum of their covalent radii plus 0.1 Å, and hollows of different stacking aren't told apart.", "search": "The learned potential PET-MAD began 18 scans and 40 guesses with the bonds half made, and refined the lowest, which it also tried at 24 other places. Another learned potential climbed from 32 copies of the lowest tops. DFT tried 2 of the lowest paths, and a lower one may exist. Moves between sites and conformers are taken to be faster than the step. One calculator jumped between all these structures, which is the likely cause of any warning on its trajectory's energy.", "known_errors": ["Against 15 barriers of small molecules on Ru, Rh, Ir and NiAl, derived from measurements (three are those of functionals that match molecular beams, one of them RPBE), the mean absolute error was 0.41 eV (46% of the mean size) in rev-vdW-DF2, 0.50 (55%) in r²SCAN+rVV10, 0.35 (39%) in optB88-vdW and 0.16 (18%) in RPBE. On average rev-vdW-DF2 put the 7 from the gas 0.56 eV (77%) too low, the 5 splittings on the surface 0.29 eV (31%) too low and the 3 recombinations 0.28 eV (22%) too high. In rev-vdW-DF2, 29 differences between them of over 0.2 eV (0.87 on average) were 58% off, and 86% had the right sign. So rev-vdW-DF2 missed our pass mark (0.2 eV and 25%, with differences under 50% off and 85% right in sign). RPBE met it. Trends between faces are barely tested. No measured case had a halogen, a precursor or a large ligand, or was on Mo or a silicide.", "A random 162 steps were searched again on PET-MAD alone, about three times as hard and from another seed. In rev-vdW-DF2 its top was over 0.1 eV lower (about 14% of a typical barrier) in 24, and that much higher in 11. Only 10 of the lower ones were converged saddles that lead to the products, and those were at most 0.5 eV lower.", "As a test of the program alone, VASP made r²SCAN+rVV10 single points on the same structures for 1099 steps of smaller fragments without spin. Its barriers differed from our DFT code's by a mean 0.004 eV (0.6% of their mean size), and by at most 0.03."], "outcome": "The top is a saddle that was converged on DFT's forces, with a negative curvature along its mode. DFT relaxations from its two sides gave the structures before and after it. Those could stop at 0.05 eV/Å, so either may be a shelf and no true minimum.", "top_above_the_reactants_eV": {"rev-vdW-DF2": 1.25, "r²SCAN+rVV10": 1.29, "optB88-vdW": 1.29, "RPBE": 1.34, "range": "0.09 eV, 7% of their mean size (0.04 eV without RPBE)"}, "reaction_energy_eV": {"rev-vdW-DF2": 0.37, "r²SCAN+rVV10": 0.26, "optB88-vdW": 0.4, "RPBE": 0.35, "range": "0.14 eV, 41% of their mean size (0.14 eV without RPBE)", "signs": "agree"}, "rates": {"about": "By transition-state theory, at kT/h over the highest in free energy of the top and the two sides, with no tunnelling, diffusion or count of equivalent paths. Where two fragments meet, a constant is per site, and is to be multiplied by both coverages. The adsorbate's atoms vibrate harmonically on a rigid slab, with imaginary modes and those under 50 cm⁻¹ raised to that, which understates the entropy of what is loosely bound.", "°C": [200, 300, 400], "forward": {"rev-vdW-DF2_zero_point_change_to_the_top_eV": -0.15, "rev-vdW-DF2_prefactor_over_the_top_at_300_°C_per_s": "8.9e+12", "log10_rate_constant_per_s": {"rev-vdW-DF2": [1.1, 3.2, 4.7], "r²SCAN+rVV10": [0.8, 2.9, 4.5], "optB88-vdW": [0.7, 2.9, 4.5], "RPBE": [0.1, 2.4, 4.0], "range": [1.0, 0.8, 0.7], "range_without_RPBE": [0.4, 0.3, 0.2]}}, "backward": {"rev-vdW-DF2_zero_point_change_to_the_top_eV": -0.05, "rev-vdW-DF2_prefactor_over_the_top_at_300_°C_per_s": "1.3e+13", "log10_rate_constant_per_s": {"rev-vdW-DF2": [4.1, 5.8, 6.9], "r²SCAN+rVV10": [2.7, 4.5, 5.9], "optB88-vdW": [4.2, 5.8, 6.9], "RPBE": [3.0, 4.9, 6.1], "range": [1.5, 1.3, 1.0], "range_without_RPBE": [1.5, 1.3, 1.0]}}}, "in_rev-vdW-DF2": {"apart": {"CHC*": "C to 1 Si and 2 Ti; C to 1 Si and 1 Ti", "C2*": "C to 2 Si and 1 Ti (×2)", "H*": "H to 1 Si"}, "along_the_path": {"before": {"eV_against_the_top_on_the_structures_mesh": -0.43, "parting_C2–H3_Å": 1.1, "bonded": "C to 1 Si and 1 Ti (×2)"}, "top": {"eV_against_the_top_on_the_structures_mesh": 0.0, "parting_C2–H3_Å": 1.5, "bonded": "C to 1 Si and 1 Ti; C to 1 Si and 2 Ti; H to 1 Si and 1 Ti"}, "after": {"eV_against_the_top_on_the_structures_mesh": -0.62, "parting_C2–H3_Å": 2.75, "bonded": "C to 1 Si and 1 Ti (×2); H to 1 Si"}}, "at_the_top": {"bonds_to_the_slab_Å": {"C1–Si(s)": [1.82], "C1–Ti(s)": [2.1], "C2–Si(s)": [1.91], "C2–Ti(s)": [2.29, 2.42], "H3–Si(s)": [1.89], "H3–Ti(s)": [1.91]}, "own_bonds_Å": {"C1–C2": 1.35}, "bader_charge_e": -2.15, "bader_charges_e": {"C1": -1.03, "C2": -0.96, "H3": -0.16}, "work_function_eV": {"clean": 4.95, "with_it": 4.91}, "d_band_centre_of_the_bonded_atoms_when_clean_eV": 1.01, "largest_move_of_a_slab_atom_Å": 0.19, "wavenumbers_cm-1": "1063i 249 372 442 481 587 859 1293 1365", "structure_Å": "C1 0.00 0.00 0.56; C2 1.35 0.04 0.49; H3 1.69 -1.43 0.44; Ti(s) 0.25 1.20 -1.15; Si(s) -1.44 -0.77 -0.26; Ti(s) 2.83 -1.09 -1.06; Si(s) 2.66 1.38 0.16; Si(s) 1.16 -3.04 -0.40"}}, "run_times": ["a search for a fragment's poses with the learned potential PET-MAD (93 atoms): 185 s on 16 vCPUs (AMD EPYC).", "a search for a step's saddles with the learned potential PET-MAD (93 atoms): 977 s on 16 vCPUs (Intel Xeon).", "rev-vdW-DF2 search for a saddle and its ends in our DFT code, with the learned potential PET-MAD choosing the steps (93 atoms): 542 s on 16 vCPUs (AMD EPYC).", "rev-vdW-DF2 relaxation of a slab in our DFT code (90 atoms): 52 s on 16 vCPUs (Intel Xeon).", "rev-vdW-DF2 single point on a slab in our DFT code, with a search for lower electronic states, 3 runs (90 to 93 atoms): 19 to 277 s each on 16 vCPUs (AMD EPYC).", "r²SCAN+rVV10 single point on a slab in our DFT code, with a search for lower electronic states, 2 runs (90 to 93 atoms): 142 to 239 s each on 16 vCPUs (AMD EPYC, Intel Xeon).", "optB88-vdW single point on a slab in our DFT code, with a search for lower electronic states, 2 runs (90 to 93 atoms): 46 to 147 s each on 16 vCPUs (AMD EPYC, Intel Xeon).", "RPBE single point on a slab in our DFT code, with a search for lower electronic states, 2 runs (90 to 93 atoms): 57 to 59 s each on 16 vCPUs (Intel Xeon).", "searches for saddles and their ends with a learned potential, and not DFT (93 atoms): 17 s on one shared H100.", "rev-vdW-DF2 force constants of an adsorbate by finite differences in our DFT code (93 atoms): 231 s on 16 vCPUs (AMD EPYC)."]}